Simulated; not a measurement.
{"formula": "TlP5", "space_group": "Pmc2_1", "property": "Seebeck coefficient against doping and temperature", "of": {"carriers": "electrons"}, "method": {"name": "Boltzmann equation at a constant relaxation time, on r²SCAN's bands with spin–orbit coupling", "program": "The DFT code and BoltzTraP2 26.3.1", "known_error": "In our only tests with gaps over 1 eV in r²SCAN, on three oxides and TiCoSb, whose gaps reach 2.2 eV, it fell short of all 14 measured coefficients, typically by a third. Our checks add no k-points between the lines that a note describes, so a value can occasionally be off by several times what they show, above all where many bands cross near an edge, as in a supercell."}, "notes": ["Each mass is that of one parabolic band with as many electrons and the same conductivity or Seebeck coefficient.", "The values without an axis are for grains of all orientations side by side.", "While one sign of carrier conducts, the coefficient depends on how the relaxation time changes with energy, and not on its length. The second set of values has scattering in proportion to the density of states, which in doped crystals missed measurements by more, nearly always falling short, and sometimes had the wrong sign.", "The highest power factor is sought among the dopings of 10¹⁷ to 10²¹ per cm³ that give the coefficient the carriers' own sign, and leave the Fermi level within 0.5 eV of the gap.", "Doping only moves the Fermi level in the static crystal's bands, which is crude at 10²¹ per cm³. Phonon drag and polarons are left out, and whether the crystal can be so doped or so heated isn't calculated.", "The remaining notes are on the crystal's structure and ground state.", "The gap in r²SCAN is typically 20 to 30% too narrow, by our tests."], "caution": "The crystal's structure or ground state is in some doubt; see the notes after the results.", "values": {"net_doping_per_cm3": [1e+18, 1e+19, 1e+20, 1e+21], "seebeck_coefficient_microvolt_per_K": {"300 K": [-534, -340, -168, -51], "600 K": [-642, -444, -252, -88], "900 K": [-685, -494, -298, -116]}, "seebeck_coefficient_with_scattering_by_density_of_states_microvolt_per_K": {"300 K": [-417, -228, -89, -34], "600 K": [-553, -357, -177, -53], "900 K": [-620, -426, -235, -77]}, "seebeck_coefficient_by_axis_microvolt_per_K": {"a": {"300 K": [-518, -324, -143, -17], "600 K": [-603, -405, -212, -69], "900 K": [-640, -465, -271, -120]}, "b": {"300 K": [-518, -326, -166, -55], "600 K": [-642, -445, -255, -86], "900 K": [-685, -493, -298, -109]}, "c": {"300 K": [-555, -360, -181, -56], "600 K": [-656, -458, -265, -93], "900 K": [-700, -504, -307, -120]}}, "conductivity_over_relaxation_time_1e18_per_ohm_m_s": {"300 K": [0.034, 0.34, 3.0, 20], "600 K": [0.026, 0.26, 2.5, 19], "900 K": [0.022, 0.21, 2.1, 17]}, "conductivity_over_relaxation_time_by_axis_1e18_per_ohm_m_s": {"a": {"300 K": [0.025, 0.25, 2.1, 6.5], "600 K": [0.015, 0.15, 1.4, 6.6], "900 K": [0.011, 0.11, 0.99, 6.5]}, "b": {"300 K": [0.034, 0.33, 2.7, 21], "600 K": [0.024, 0.24, 2.3, 18], "900 K": [0.02, 0.2, 2.0, 16]}, "c": {"300 K": [0.043, 0.43, 4.2, 34], "600 K": [0.038, 0.38, 3.7, 31], "900 K": [0.034, 0.33, 3.3, 28]}}, "undoped_seebeck_coefficient_microvolt_per_K": {"600 K": -370, "900 K": -254}, "undoped_seebeck_coefficient_with_scattering_by_density_of_states_microvolt_per_K": {"600 K": -822, "900 K": -554}, "undoped_seebeck_coefficient_by_axis_microvolt_per_K": {"a": {"600 K": 327, "900 K": 331}, "b": {"600 K": -387, "900 K": -305}, "c": {"600 K": -960, "900 K": -679}}, "undoped_conductivity_over_relaxation_time_1e18_per_ohm_m_s": {"600 K": 2e-05, "900 K": 0.0027}, "undoped_conductivity_over_relaxation_time_by_axis_1e18_per_ohm_m_s": {"a": {"600 K": 1.9e-05, "900 K": 0.0025}, "b": {"600 K": 1.9e-05, "900 K": 0.0025}, "c": {"600 K": 2.2e-05, "900 K": 0.0031}}, "undoped_carriers_of_each_sign_per_cm3": {"600 K": 500000000000000.0, "900 K": 8.2e+16}, "fermi_level_above_the_conduction_band_bottom_eV": {"300 K": [-0.08, -0.02, 0.05, 0.2], "600 K": [-0.25, -0.13, 0.0, 0.19], "900 K": [-0.43, -0.25, -0.07, 0.16]}, "conductivity_mass_in_electron_masses": {"300 K": [0.83, 0.84, 0.93, 1.4], "600 K": [1.1, 1.1, 1.1, 1.5], "900 K": [1.3, 1.3, 1.4, 1.7]}, "seebeck_mass_in_electron_masses": {"300 K": [1.4, 1.4, 1.6, 1.7], "600 K": [1.6, 1.6, 1.6, 1.5], "900 K": [1.6, 1.6, 1.6, 1.4]}, "highest_power_factor_over_relaxation_time_1e10_W_per_m_K2_s": {"300 K": 8.7, "600 K": 19, "900 K": 27}, "doping_at_that_power_factor_per_cm3": {"300 K": 1e+20, "600 K": 3e+20, "900 K": 5e+20}, "seebeck_coefficient_at_that_power_factor_microvolt_per_K": {"300 K": -143, "600 K": -159, "900 K": -174}, "gap_of_these_bands_eV": 1.34}, "structure": {"cell": {"a": 6.507, "b": 7.106, "c": 12.334}, "sites": [["Tl", "2a", 0, 0.0247, 0], ["Tl", "2b", 0.5, 0.2223, 0.3412], ["P", "2a", 0, 0.3483, 0.8313], ["P", "2a", 0, 0.3521, 0.2992], ["P", "2a", 0, 0.3877, 0.1266], ["P", "2b", 0.5, 0.1805, 0.9817], ["P", "2b", 0.5, 0.352, 0.834], ["P", "2b", 0.5, 0.3851, 0.1125], ["P", "4c", 0.2499, 0.2248, 0.7329], ["P", "4c", 0.2466, 0.4107, 0.5833]], "relaxed_in": "r²SCAN", "starting_structure": "a measured one from the Crystallography Open Database"}, "ground_state": {"method": "r²SCAN", "program": "dft", "energy_above_hull_meV_per_atom": 0, "magnetic_order": "none"}, "notes_on_the_results": {"notes": ["The bands have a gap of 1.34 eV, against a gap of 1.40 eV without spin–orbit coupling.", "The sums count the calculated bands' states within 1.2 eV of the band edges, with BoltzTraP2's limit on the Fermi function's argument (fd._FD_XMAX) set to 60. For the second set, our script finds the mean squared velocity at each energy in bins of 0.005 meV, on up to eight randomly shifted k-meshes.", "BoltzTraP2 interpolated the bands from 801 k-points that symmetry leaves distinct, and misses further points near the edges by about 2 meV. The crystal's lattice planes lie up to 12.3 Å apart, so each k-point near a band edge was put on a line of 16 across the zone, at right angles to those planes. As a check, the sums were repeated with lines of half as many, and with a Fourier series that is smoother from one line to the next, each time with other random shifts. That changes the given tables of Seebeck coefficients and conductivities by 3% or less, with a coefficient's size taken as at least 86 μV/K and at most 500.", "The undoped values hang on the gap, and the coefficient above all on the assumption that electrons and holes have the same relaxation time. At 600 and 900 K they hold only for a perfect crystal, since a real one's defects can outnumber so few carriers. At 300 K so few carriers cross the gap that they aren't given.", "The remaining notes are on the crystal's structure and ground state.", "Its volume ends 5% larger than in the measured structure from which it began, which is beyond the usual error."]}, "run_times": {"this_property": ["r²SCAN+SOC single point with band energies, 3 runs (24 atoms, 18 k-points): from 66 s (bands at 24 k-points) to 3.5 min (bands at 123 k-points) on 16 vCPUs, summing to 6.2 min.", "r²SCAN+SOC single point with band energies, 3 runs (24 atoms, 18 k-points): from 2.6 min (bands at 189 k-points) to 8.7 min (bands at 190 k-points) on 16 vCPUs (Intel Xeon), summing to 15 min.", "BoltzTraP2, band interpolation and Boltzmann transport, 3 runs (24 atoms, 36 bands): from 22 s (418 irreducible k-points) to 31 s (801 irreducible k-points) on 4 vCPUs (AMD EPYC), summing to 84 s.", "Together these used 5.8 vCPU-hours."]}}